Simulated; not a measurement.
{"formula": "CsCrVCl6", "space_group": "P312", "property": "magnetic ground state among collinear orders", "method": {"name": "r²SCAN+U+rVV10 (U = 1 eV on Cr and 1 eV on V)", "program": "dft", "known_error": "On oxides and halides with a U in our tests, it told rightly whether a magnet has a net moment or is an antiferromagnet in 158 of 184, missed measured ordered moments by 0.3 μB on average, and gave an order to 10 of 11 that really have none. Its competing phases and elements may have used any of our builds. Put on one zero, their energies agreed within 0.13 meV per atom in nine of ten, but about one magnetic run in fifty ended in another state."}, "notes": ["The moments are spins alone, and a site's is that within a sphere whose radius is about 0.4 of its atom's shortest bond.", "In our tests on five chlorides and bromides, the gap in r²SCAN with a U was up to 1.5 eV too narrow."], "caution": "Some of these results are doubtful; see the notes after them.", "values": {"magnetic_order": "ferromagnetic", "kind_of_order_is_decided_in_this_method": false, "net_moment_μB_per_formula_unit": 6.0, "magnetisation_T": 0.26, "site_moments_μB": {"Cr": 2.82, "V": 2.45}, "list_of_orders": [{"order": "parallel spins", "energy_meV_per_magnetic_atom": 0}, {"order": "spins opposed in none of the Cr–V pairs at 3.61 Å, none at 7.22 Å and all of the Cr–Cr pairs at 7.82 Å", "energy_meV_per_magnetic_atom": 0.0}, {"order": "spins opposed in 1/3 of the Cr–V pairs at 3.61 Å, all at 7.22 Å and all of the Cr–Cr pairs at 7.82 Å", "energy_meV_per_magnetic_atom": 8.1}, {"order": "spins opposed in all of the Cr–V pairs at 3.61 Å, all at 7.22 Å and all of the Cr–Cr pairs at 7.82 Å", "energy_meV_per_magnetic_atom": 24}, {"order": "Cr opposed to V (spins opposed in all of the Cr–V pairs at 3.61 Å, all at 7.22 Å and none of the Cr–Cr pairs at 7.82 Å)", "energy_meV_per_magnetic_atom": 24}]}, "structure": {"cell": {"a": 6.255, "c": 7.824}, "sites": [["Cs", "1a", 0, 0, 0], ["Cr", "1d", "1/3", "2/3", 0.5], ["V", "1f", "2/3", "1/3", 0.5], ["Cl", "6l", 0.0136, 0.3682, 0.3261]], "relaxed_in": "r²SCAN+U+rVV10 (U = 1 eV on Cr and 1 eV on V)", "starting_structure": "a calculated one from the Alexandria database"}, "ground_state": {"method": "r²SCAN+U+rVV10", "program": "dft", "energy_above_hull_meV_per_atom": 42}, "notes_on_the_results": {"notes": ["By their coarse meshes of k-points, the list's energies can be several meV off.", "The magnetic order is undecided, since the lowest states are too close to rank with confidence. One of them has opposed spins and no net moment, and the values are for another.", "This is the lowest state found from ten collinear starts. The list's distances and energies, per Cr or V atom, are from rougher runs with fewer k-points, on the structure relaxed from parallel spins. With the full k-points, and relaxed only where that promised a gain, the best other state lies within 0.1 meV per Cr or V atom of it. The list leaves out further states, from +8.1 up."]}}